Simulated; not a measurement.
{"formula": "Na2Ti2As2O", "space_group": "I4/mmm", "property": "relaxed structure and ground state", "method": {"name": "vdW-DF2", "program": "VASP 6.6.1", "in_general": "The crystal is relaxed with density functional theory in VASP, a plane-wave PAW code, using vdW-DF2, a nonlocal van der Waals functional, with spin. DFT starts from a learned potential's guess (PET-MAD or PET-OMat) where that lies near the starting structure, and from the starting structure too where the guess goes far. A few collinear magnetic orders are tried wherever a moment survives, and the relaxation keeps the starting symmetry unless such an order lowers it. All this is at 0 K, for perfectly ordered crystals, without zero-point energy, spin–orbit coupling or a Hubbard U. VASP gives the energies, forces and stresses, and our own optimiser moves the atoms and the cell, with the stress corrected for the finite cutoff.", "caveats": ["The ground state's runs didn't search the filling of the open d or f shell, so a state of lower energy, perhaps with a gap, may have been missed."]}, "caution": "Some of these results are doubtful; see the notes after them.", "structure": {"cell": {"a": 4.153, "c": 15.477}, "sites": [["Na", "4e", 0, 0, 0.1816], ["Ti", "4c", 0, 0.5, 0], ["As", "4e", 0, 0, 0.3799], ["O", "2a", 0, 0, 0]], "relaxed_in": "vdW-DF2", "starting_structure": "a calculated one from the Materials Project", "before_relaxation": {"space_group": "I4/mmm", "cell": {"a": 4.07, "c": 15.477}, "sites": [["Na", "4e", 0, 0, 0.182], ["Ti", "4c", 0, 0.5, 0], ["As", "4e", 0, 0, 0.3825], ["O", "2a", 0, 0, 0]]}}, "values": {"volume_Å3_per_atom": 19.07, "density_g_per_cm3": 3.83, "formation_energy_eV_per_atom": -1.329, "band_gap_eV": 0.09, "least_direct_gap_eV": 0.16, "magnetic_order": "antiferromagnetic", "net_spin_moment_μB_per_formula_unit": 0.0, "largest_atomic_spin_moment_μB": 0.39}, "notes_on_the_results": {"notes": ["Relaxed Na₂Ti₂As₂O: space group I4/mmm, 7 atoms in the primitive cell, 19.07 Å³ per atom, 3.83 g/cm³", "Neighbours: Na has 1 O at 2.81 Å and 5 As (1 at 3.07 and 4 at 3.09 Å) [NaOAs₅ octahedron, angles 72 to 108°]. Ti has 2 O at 2.08 Å (180° apart), 4 As at 2.79 Å and 4 Ti at 2.94 Å [TiO₂As₄ octahedron, angles 84 to 96°]. As has 4 Ti at 2.79 Å and 5 Na (1 at 3.07 and 4 at 3.09 Å). O has 4 Ti at 2.08 Å and 2 Na at 2.81 Å. The shortest Na–Ti distance is 3.50 Å and Na–Na 3.62 Å.", "Formation energy: −1.329 eV per atom, from bcc Na (space group Im-3m), hcp Ti (space group P6_3/mmc), grey As (space group R-3m) and O₂ molecules.", "Magnetism: antiferromagnetic, with no net moment. Spins are opposed in half of the Ti–Ti pairs at 2.94 Å and in half at 4.15 Å. The pairs that O bridges at over 140° are Ti–O–Ti at 4.15 Å (180°), all opposed. The moments within atomic spheres, whose radii are about 0.4 of each atom's shortest bond and so grow with it, are Ti ±0.39; As ±0.04 and 0.00 μB. DFT often gives a metal weak moments that the real one lacks, so these may not be real.", "This is the lowest state found from nine collinear starts. On the structure relaxed from parallel spins, rougher runs with fewer k-points give the states these energies in meV per Ti, by the share of Ti–Ti pairs that are opposed: this order (half at 2.93 Å, half at 4.15 Å and half at 7.74 Å), −12.0; none at 2.93 Å, none at 4.15 Å and all at 7.74 Å (0.3 μB on Ti), 0.0; parallel (0.3 μB on Ti), 0; no moments, +8.0. With each relaxed and with the full k-points, this state lies 12.0 meV per Ti below parallel spins.", "This order shifts atoms by up to 0.01 Å, which is averaged out in the structure above.", "Band gap (vdW-DF2): 0.09 eV, indirect. The least direct gap is 0.16 eV. That is in the zone of the magnetic cell, which is 4 times as large as the crystal's primitive cell and folds its bands."]}, "run_times": {"this_calculation": ["The learned potential PET-MAD, first guess at the structure, which DFT may not use (7 atoms): 23 s on 4 vCPUs (AMD EPYC).", "VASP, vdW-DF2 single point, 13 runs: from 39 s (7 atoms, 36 k-points, spin-polarised, light settings) to 24 min (14 atoms, 256 k-points, spin-polarised) on 16 vCPUs, summing to 73 min.", "VASP, vdW-DF2 single point, 3 runs (28 atoms, spin-polarised): from 6.2 min (50 k-points, light settings) to 22 min (128 k-points) on 32 vCPUs, summing to 36 min.", "The learned potential PET-OMat, finite-difference Hessian to precondition DFT's relaxation, 4 runs: from 9 s (7 atoms) to 15 s (28 atoms) on 4 vCPUs (AMD EPYC), summing to 48 s.", "VASP, vdW-DF2 relaxation, 3 runs (7 atoms, spin-polarised, 3 steps): from 3.1 min (147 k-points) to 26 min (512 k-points) on 16 vCPUs (Intel Xeon), summing to 33 min.", "VASP, vdW-DF2 relaxation (28 atoms, 18 k-points, spin-polarised, 4 steps): 16 min on 32 vCPUs (Intel Xeon).", "VASP, vdW-DF2 single point with band energies (28 atoms, 128 k-points, bands at 169 k-points, spin-polarised): 3.8 h on 32 vCPUs (AMD EPYC).", "Together these used 178 vCPU-hours."]}}